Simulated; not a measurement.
{"formula": "Tl3Y3TiS8", "space_group": "R-3m", "property": "electric field gradients and quadrupole couplings", "method": {"name": "r²SCAN+rVV10", "program": "dft", "known_error": "In our tests on 74 crystals, 83 quadrupole couplings of various elements lay typically 10% from the measured ones, and within 25% four times in five, though small ones can be far off."}, "notes": ["The gradients are for atoms at rest. Vzz is the tensor's principal value of largest size. A coupling is the size of eQVzz/h, for the isotope's tabulated quadrupole moment Q (Stone, IAEA, INDC(NDS)-0833, 2021). A site's number counts its element's sites in the structure's order.", "Spin–orbit coupling is left out, which can move the gradients at and beside Tl. In our tests it moved some heavy elements' by next to nothing, and Bi's in Bi₂Se₃ by over half.", "We haven't compared a gradient at Tl with measurement, so the known error doesn't cover it.", "The remaining notes are on the crystal's structure and ground state.", "Without spin–orbit coupling, a narrow gap in r²SCAN+rVV10 of a compound of Sb, Te, Hg or Tl can be too wide as well as too narrow."], "caution": "Some of these results are doubtful; see the notes after them.", "values": {"sites": {"Tl": {"Vzz_1e21_V_per_m2": -9.93, "asymmetry": 0.18}, "Y": {"Vzz_1e21_V_per_m2": 3.38, "asymmetry": 0.26}, "Ti": {"Vzz_1e21_V_per_m2": -0.4, "asymmetry": 0.0, "Vzz_axis": "along c", "isotope": "49Ti", "quadrupole_coupling_size_MHz": 2.38, "highest_NQR_line_MHz": 0.511}, "S1": {"Vzz_1e21_V_per_m2": 2.0, "asymmetry": 0.0, "isotope": "33S", "quadrupole_coupling_size_MHz": 3.35, "highest_NQR_line_MHz": 1.68}, "S2": {"Vzz_1e21_V_per_m2": -1.99, "asymmetry": 0.82, "isotope": "33S", "quadrupole_coupling_size_MHz": 3.34, "highest_NQR_line_MHz": 1.85}}}, "structure": {"cell": {"a": 7.756, "c": 22.466}, "sites": [["Tl", "9d", 0.5, 0, 0.5], ["Y", "9e", 0.5, 0, 0], ["Ti", "3a", 0, 0, 0], ["S", "6c", 0, 0, 0.2661], ["S", "18h", 0.1525, 0.8475, 0.0631]], "relaxed_in": "r²SCAN+rVV10", "starting_structure": "a calculated one from the Alexandria database"}, "ground_state": {"method": "r²SCAN+rVV10", "program": "dft", "energy_above_hull_meV_per_atom": 40, "magnetic_order": "none"}, "notes_on_the_results": {"notes": ["Where the asymmetry is near 1, Vzz's sign and axis say little."]}, "run_times": {"this_property": ["r²SCAN+rVV10 single point with electric field gradients (15 atoms, 100 k-points): 33 s on 4 vCPUs (Intel Xeon)."]}}